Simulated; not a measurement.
{"formula": "Al2Mo3O12", "space_group": "Pbcn", "property": "point defect", "of": {"defect": "interstitial O"}, "method": {"name": "r²SCAN supercell at one k-point, searched from several starting structures in PBEsol, corrected for its size, and set against HSE06's band edges", "program": "VASP 6.6.1, with our DFT code for the band edges and the permittivity, and pydefect 0.10.1 for the correction", "known_error": "This sort of defect wasn't checked systematically, but donors' levels deeper than 0.1 eV were 0.4 eV from measured ones on average, and anion vacancies' 0.6 eV; formation energies were 0.5 eV off for Schottky and Frenkel pairs, nearly all in halides, and a like calculation of neutral oxygen vacancies was 0.8 eV off."}, "notes": ["Charges from +2 to −2 were calculated, in a supercell of 68 atoms whose images lie 9.0 Å apart. There, at one mean-value k-point, away from Γ, VASP relaxed 16 defect structures with PBEsol, and then, with r²SCAN, the best at each charge that the defect held. A relaxation stops, often at its first step in the second functional, once it is predicted to gain under 4 meV more in the first or 8 meV in the second, and that gain is counted. One that runs out of steps may have up to 50 meV left. The size correction (after Kumagai and Oba) uses a static permittivity of 6.3 to 6.7 by axis.", "The remaining notes are on the crystal's structure and ground state.", "In a wide-gap oxide of Ti, V, Nb, Ta, Mo or W, the gap in r²SCAN is typically 0 to 15% below the measured edge of absorption, by our tests."], "caution": "Some of these results are doubtful; see the notes after them.", "values": {"host_band_gap_eV": 5.28, "stable_charges": [1, 0, -1, -2], "transition_levels": [{"charges": "+1/0", "above_valence_band_eV": 1.2, "below_conduction_band_eV": 4.08}, {"charges": "0/-1", "above_valence_band_eV": 3.26, "below_conduction_band_eV": 2.02}, {"charges": "-1/-2", "above_valence_band_eV": 3.48, "below_conduction_band_eV": 1.8}], "formation_energy_with_fermi_level_at_valence_band_top_eV": {"+2": 2.12, "+1": 1.34, "0": 2.54, "-1": 5.8, "-2": 9.29}, "formation_energy_with_fermi_level_in_mid_gap_eV": 2.54, "growth_for_these_energies": {"favours_the_defect": "most", "chemical_potentials_from_elements_at_0_K_eV": {"O": -1.1}, "in_equilibrium_with": ["O₂ gas at 1000 K and 1 bar"]}, "opposite_growth": {"chemical_potentials_from_elements_at_0_K_eV": {"O": -2.06}, "in_equilibrium_with": ["solid Al₂O₃ from the Materials Project", "solid Mo₄O₁₁ from OQMD"], "adds_to_formation_energy_eV": 0.96}, "unpaired_electrons": {"+1": 1, "0": 0, "-1": 1, "-2": 0}, "capture_of_a_carrier": {"charge_before": -1, "captures": "hole", "zero_phonon_line_eV": 3.26, "relaxation_energy_eV": 2.91, "mean_phonon_energy_meV": null, "huang_rhys_factor": null, "classical_barrier_to_nonradiative_capture_eV": null, "emission_peak_if_radiative_eV": null, "emission_width_at_300_K_eV": null}}, "structure": {"cell": {"a": 12.541, "b": 9.048, "c": 9.13}, "sites": [["Al", "8d", 0.1195, 0.2502, 0.0356], ["Mo", "4c", 0, 0.5242, 0.25], ["Mo", "8d", 0.1452, 0.1019, 0.3799], ["O", "8d", 0.0208, 0.1796, 0.4239], ["O", "8d", 0.0628, 0.3652, 0.8825], ["O", "8d", 0.0965, 0.4102, 0.1667], ["O", "8d", 0.1401, 0.0906, 0.9069], ["O", "8d", 0.1722, 0.1365, 0.1935], ["O", "8d", 0.2439, 0.1802, 0.4929]], "relaxed_in": "r²SCAN", "starting_structure": "a calculated one from the Materials Project"}, "ground_state": {"method": "r²SCAN", "program": "our DFT code", "energy_above_hull_meV_per_atom": 0, "magnetic_order": "none"}, "notes_on_the_results": {"notes": ["Aligned by the mean electrostatic potential, HSE06's valence-band top lies 0.72 eV below r²SCAN's, and its conduction-band bottom 0.35 eV above r²SCAN's, whose gap is 4.21 eV with the supercell's settings. Unless it is said below, a deep level stays put while those edges move, so its depth changes by that edge's shift.", "At a charge of −2, it has 2 Mo at 1.96 Å. At a charge of −1, with one unpaired electron and 75% of the atoms' spin on one O, it has 2 Mo at 2.15 Å and 4 O at 2.46 to 2.52 Å. At a charge of 0, it has 1 O at 1.51 Å. At a charge of +1, with one unpaired electron and 89% of the atoms' spin on two O, it has 1 O at 1.37 Å.", "At a charge of +2 it or the atoms near it can rearrange, but the best such structure that was found misses being stable by 0.78 eV where it comes nearest: it has 1 O at 1.27 Å, and 2 O atoms have moved 1.0 to 1.3 Å off their sites.", "From its element at 0 K, whatever else that would form, it costs 1.10 eV less.", "At a charge of −1 the defect can capture a hole from the valence-band top, which frees 3.26 eV. The atoms then rearrange, by 22.4 amu^½ Å in mass-weighted distance, and give 2.91 eV to phonons, so the emission peaks at 0.35 eV. Of that relaxation, 0.26 eV is the correction for the cell's size, mostly for the ions' polarisation beyond it. The motion and its forces are only those within the cell. An atom moves by 1.5 Å or more, so that distance is too long if a like site lies nearer. By the forces that set off that motion, the phonons' mean energy is 19 meV, and so the Huang–Rhys factor is 156. That makes the band 0.55 eV wide at half its height in the cold, and 0.93 eV at 300 K. The two states' parabolas cross 0.01 eV up, which is the classical barrier to capture without light. Any error in HSE06's gap passes into these energies. One pair of parabolas doesn't describe so long a move, so the phonons' energy, the Huang–Rhys factor and the barrier can't be trusted. By these energies so much of what the capture frees goes to phonons that it would hardly give light, so its peak and width are only for information. The hole is taken from its band's edge, though by this method it first traps itself in this crystal, by 0.45 eV, which would lower the zero-phonon line by as much. In our tests in GaN, this method's emission peaks were 0.15 to 0.9 eV too low.", "O₂ is taken as no richer than at 1000 K and 1 bar, and all else is at 0 K. With the Fermi level less than 0.64 eV below the conduction-band bottom its energy is below zero, so it would form until it had pushed the Fermi level back.", "The charge −1 is stable by only 0.11 eV, which is within this method's error, so it may not be stable at all. Each charge's spin was chosen in PBEsol, at a k-point that splits degenerate levels, so a higher one may be the true one. Only its likeliest places were calculated, so a lower one may have been missed. Only the nearest neighbours are listed, so longer bonds may be left out. In such a compound of Mo, HSE06's gap may be too wide as well as too narrow, and the levels' depths err with it. The edges' error also passes into the formation energies of charged states, and of those with a shallow or localised carrier."]}, "run_times": {"this_property": ["Our DFT code, r²SCAN single point (68 atoms, 8 k-points): 30 s on 4 vCPUs (Intel Xeon).", "Our DFT code, HSE06 single point with band energies (68 atoms, 4 k-points, bands at 2 k-points): 4.0 min on 32 vCPUs (AMD EPYC).", "Our DFT code, r²SCAN single point with band energies (68 atoms, 24 k-points, bands at 4 k-points): 24 s on 16 vCPUs (AMD EPYC).", "Our DFT code, r²SCAN DFPT Γ-point phonons, permittivity and Born charges with their ground state (68 atoms, 8 k-points, further k-points of its own for the field's response): 5.5 min on 16 vCPUs (AMD EPYC).", "pydefect, finite-size charge corrections, 16 runs: 2 to 5 s each on 4 vCPUs, summing to 46 s.", "Its runs, timed or not, include those on the perfect crystal, and any on an element, but not those behind its hull of competing phases."]}}